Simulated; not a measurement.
{"formula": "Sr2PtScO6", "space_group": "Fm-3m", "property": "Bader charges", "method": {"name": "r²SCAN, with Bader's analysis of the density", "program": "our DFT code", "known_error": "In our tests on over 100 crystals, our DFT code's and VASP's mean charges of an element differed by 0.01 e in the median, and by about 0.3 e at most, in perchlorates, where our DFT code's match a calculation with all the electrons."}, "notes": ["A Bader charge is not an oxidation state: in a salt it's usually smaller, and in an alloy it also counts how the atoms share the space.", "Our own script averages the atoms' charges, and gives any maximum of the density on a bond between two like atoms of a non-metal or metalloid to those atoms.", "Electrons between the atoms, as in an electride, count as an atom's unless the density has a maximum there.", "The values leave out spin–orbit coupling.", "The remaining notes are on the crystal's structure and ground state.", "Without a U, r²SCAN can turn an insulating oxide or halide with moments into a metal.", "The magnetic orders were compared without spin–orbit coupling, which is strong on Pt, and can change which is lowest.", "r²SCAN can give a metal moments that are too large, or that the real one lacks, and can choose the wrong order."], "caution": "The crystal's structure or ground state is in some doubt; see the notes after the results.", "values": {"mean_charges_e": {"Sr": 1.64, "Pt": 1.86, "Sc": 2.07, "O": -1.2}, "mean_basin_volumes_Å3": {"Sr": 16.4, "Pt": 11.1, "Sc": 7.8, "O": 12.7}}, "structure": {"cell": {"a": 8.002}, "sites": [["Sr", "8c", 0.25, 0.25, 0.25], ["Pt", "4a", 0, 0, 0], ["Sc", "4b", 0.5, 0.5, 0.5], ["O", "24e", 0.2445, 0, 0]], "relaxed_in": "r²SCAN", "starting_structure": "a calculated one from the Alexandria database"}, "ground_state": {"method": "r²SCAN", "program": "our DFT code", "energy_above_hull_meV_per_atom": 9, "magnetic_order": "ferromagnetic", "kind_of_order_is_decided_in_this_method": false}, "notes_on_the_results": {"notes": ["The remaining notes are on the crystal's structure and ground state.", "The crystal lies 9 meV per atom above another structure of this formula, one built by analogy with a form of Sr₂ScIrO₆, in space group C2/m.", "The magnetic order is undecided, since the lowest states are too close to rank with confidence.", "Spin–orbit coupling takes the ground state's largest spin moment from 0.33 to 0.06 μB."]}, "run_times": {"this_property": ["Our DFT code, r²SCAN single point with Bader charges (10 atoms, 9×9×9 k-mesh, spin-polarised): 37 s on 4 vCPUs (Intel Xeon)."]}}